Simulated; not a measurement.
{"formula": "MgInF5", "space_group": "C2/c", "property": "large polarons", "method": {"name": "r²SCAN, by Fröhlich's model and Feynman's solution of it, from the band masses, the Born charges and the vibrations at Γ", "program": "dft", "known_error": "In our tests on six simple semiconductors and halides, the electrons' coupling lay within 20% of the value that follows from measurements in five (listed by Devreese, arXiv:cond-mat/0004497) and was half of it in CuCl (whose measured phonon we took from memory), and holes, edges of d or f bands and compounds of Pb, Bi or Po weren't tested."}, "notes": ["Spin–orbit coupling is left out. Where an edge is made of the levels of In, other than s levels, it can change that carrier's mass severalfold, and the other values change with the mass.", "Masses are in electron masses, at the polar phonons' energy from each band edge, and α is the Fröhlich coupling. The model leaves out short-range forces, which can trap a carrier whatever its α.", "Here k is in the reciprocal vectors of the cell that is given.", "The remaining notes are on the crystal's structure and ground state.", "The gap of a halide in r²SCAN is typically 25 to 35% too narrow, by our tests."], "caution": "Some of these results are doubtful; see the notes after them.", "values": {"electron_frohlich_coupling": 4.36, "electron_polaron_binding_meV": 222, "electron_polaron_mass_m_e": 1.7, "hole_frohlich_coupling": null, "hole_polaron_binding_meV": null, "hole_polaron_mass_m_e": null, "mean_longitudinal_polar_phonon_meV": 48}, "structure": {"cell": {"a": 8.659, "b": 6.379, "c": 7.274, "beta": 114.39}, "sites": [["Mg", "4a", 0, 0, 0], ["In", "4e", 0, 0.4472, 0.25], ["F", "4e", 0, 0.1085, 0.25], ["F", "8f", 0.0168, 0.3102, 0.9618], ["F", "8f", 0.2452, 0.0404, 0.6316]], "relaxed_in": "r²SCAN", "starting_structure": "a calculated one from the Alexandria database"}, "ground_state": {"method": "r²SCAN", "program": "dft", "energy_above_hull_meV_per_atom": 21, "magnetic_order": "none"}, "notes_on_the_results": {"notes": ["ε∞ is 2.11 and ε₀ is 7.27, and 1/ε∞ − 1/ε₀, as a mean over directions, is 0.329. The longitudinal polar modes that screen most lie between 21 and 81 meV. One mean stands for them only roughly.", "Electrons, at Γ: the conductivity mass is 0.58, and α uses ⟨√m⟩² = 0.58. Summed over the polar modes, α is 4.36, and with a mean phonon of 48 meV the length √(ħ/2mω) is 11.8 Å. The polaron is bound by 222 meV, and its mass is 1.7.", "Holes, at Γ: the conductivity mass is 4.1, and α uses ⟨√m⟩² = 4.7. Summed over the polar modes, α is 12.68, and with a mean phonon of 47 meV the length √(ħ/2mω) is 4.2 Å. The polaron is bound by 939 meV, and its mass is 2500. With the band's anisotropy, the coupling is taken to add to the polaron's mass as α = 14.15 would in a round band. By direction and band, the masses run from about 2.4 to 12 or more, so one mass stands for them only roughly. The polaron's binding and mass are unsure, since so strongly coupled a carrier may well trap itself and hop, which a large polaron's model doesn't describe. None of these numbers for the holes counts as a value, since in r²SCAN another valley at the zone-boundary point k = (0.5, 0.5, 0), or a flat stretch of the band, lies within 0.05 eV of their edge, and the model leaves that out."]}, "run_times": {"this_property": ["r²SCAN DFPT Γ-point phonons, permittivity and Born charges with their ground state (14 atoms, 60 k-points, further k-points of its own for the field's response): 2.2 min on 4 vCPUs (Intel Xeon Platinum 8124M).", "r²SCAN single point with band energies (14 atoms, 60 k-points, bands at 105 k-points): 7 s on 16 vCPUs (AMD EPYC).", "r²SCAN single point with band energies, 3 runs (14 atoms, 60 k-points, bands at 25 k-points): 10 to 11 s each on 4 vCPUs (AMD EPYC), summing to 32 s.", "Together these used 13 vCPU-minutes."]}}